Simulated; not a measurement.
{"step": "CH3CH2OH* → CH3CHOH* + H*", "covered_by": "Me-amd*, 4 in the cell, or 2.5 a nm²", "abbreviations": {"Me-amd": "N,N'-dimethylacetamidinate, C4H9N2"}, "face": "Ir(111)", "about": "Part of a network of reactions for the thermal atomic layer deposition of Ir on itself. The slab was cut from the crystal at rev-vdW-DF2's lattice (a = 3.859 Å), and is 11.1 Å thick, with its lowest 67% of atoms held. In rev-vdW-DF2's tests of this slab with Cl, CO and an adatom, a finer k-mesh than the energies' moved an energy of adsorption by up to 0.02 eV (1.0%), a wider cell (where the site was the same) by 0.05 eV (2.3%), and more held layers by 0.06 eV (2.9%), where the percentages are of those energies' mean size.", "method": "Plane-wave PAW DFT in our DFT code. rev-vdW-DF2 made the structures and vibrations, from starts that learned potentials proposed, and r²SCAN+rVV10, optB88-vdW and RPBE are single points on those structures. optB88-vdW is close kin to rev-vdW-DF2, so their agreement shows little. RPBE has no dispersion, so it binds large fragments too weakly, to the slab and to each other. A star marks what is adsorbed. Energies are electronic, with no zero-point energy unless they say so. PET-MAD ran with D3 dispersion. The slab is Ir150, with its lowest 100 atoms held, in a cell of 1.61 nm² by 30 Å, with a dipole correction. Its k-mesh is 2×2 shifted for structures and 3×3 shifted for energies, which are extrapolated from a Gaussian smearing of 0.2 eV. Each energy had a search for lower electronic states. rev-vdW-DF2's also tested for a magnet, and the other methods have spin only where it found one. In a bond or a structure the slab's atoms are marked (s) and the layer's (l), and z is from the slab's highest atom under the layer alone. Atoms count as bonded within 1.22 times the sum of their covalent radii plus 0.1 Å, and hollows of different stacking aren't told apart. Wavenumbers are with the slab held still, so by the reduced mass the stretch of a bond to one of its atoms is too low, by up to about half where that atom is much the lighter. The layer is held still too, so the stretch of a heavy atom's bond to one of its light atoms can be several times too low. The layer's copies are spectators, and whatever the equation names is added to them. Every structure has that same count, which stay whole on the slab but are arranged anew, and its energy is taken against the layer alone, as its own search arranged it, which needn't be the lowest way. What is added can squeeze the spectators into the rest of a small cell, which can cost more than on a wide face at this coverage. Only a metal atom that is added, bare or in a complex, may bond to spectators, and not if one of its ligands is their like. Any other bond to one counts as another species, and so as another step. Whether such a layer would form, or last at a process's temperature, isn't tested here. Each reactant and product is at its lowest found, in a cell of its own with the whole layer.", "the_layer_alone_in_rev-vdW-DF2": {"copies_by_their_bonds": {"N to 1 Ir (×2)": 4}}, "search": "The learned potential PET-MAD began 18 scans and 40 guesses with the bonds half made, tried tops in 112 further arrangements of the spectators, and refined the lowest. DFT tried 3 of its lowest paths, and a lower one may exist. Moves between sites, of the spectators too, are taken to be faster than the step.", "known_errors": ["Against 15 barriers of small molecules on Ru, Rh, Ir and NiAl, derived from measurements (three are those of functionals that match molecular beams, one of them RPBE), the mean absolute error was 0.41 eV (46% of the mean size) in rev-vdW-DF2, 0.50 (55%) in r²SCAN+rVV10, 0.35 (39%) in optB88-vdW and 0.16 (18%) in RPBE. On average rev-vdW-DF2 put the 7 from the gas 0.56 eV (77%) too low, the 5 splittings on the surface 0.29 eV (31%) too low and the 3 recombinations 0.28 eV (22%) too high. In rev-vdW-DF2, 29 differences between them of over 0.2 eV (0.87 on average) were 58% off, and 86% had the right sign. So rev-vdW-DF2 missed our pass mark (0.2 eV and 25%, with differences under 50% off and 85% right in sign). RPBE met it. Trends between faces are barely tested. No measured case had a halogen, a precursor or a large ligand, or was on Mo or a silicide.", "That check is of clean faces. Among spectators only two values were checked, water's binding among O on Ru and CO's barrier to burning among O on Rh (with 0.44 of a layer, against the measured 0.5), and the mean absolute error was 0.18 eV (20% of the mean size) in rev-vdW-DF2, 0.33 (37%) in r²SCAN+rVV10, 0.18 (21%) in optB88-vdW and 0.27 (30%) in RPBE. These are too few for a pass.", "A lower arrangement may exist. A fragment that is no step's reactant has seldom had such a start.", "Of 161 random states and tops on covered faces, a search twice as long from another seed found one lower by over 0.1 eV for 29 (18%), by 1.12 eV at most, and only a higher one for 25. It found one for 1 of the 2 that had none.", "In 14 random cases with no spin in the narrower cells, VASP's r²SCAN+rVV10 gave the saddles' heights over their two ends within 0.008 eV of this program's on average (1.0% of their mean size), and 0.04 eV at worst."], "outcome": "The top is a saddle that was converged on DFT's forces, with a negative curvature along its mode. DFT relaxations from its two sides gave the structures before and after it. Those could stop at 0.05 eV/Å, so either may be a shelf and no true minimum.", "top_above_the_reactants_eV": {"covered": {"rev-vdW-DF2": 0.83, "r²SCAN+rVV10": 0.75, "optB88-vdW": 0.96, "RPBE": 1.25, "range": "0.50 eV, 53% of their mean size (0.21 eV without RPBE)"}, "clean": {"rev-vdW-DF2": 0.66, "r²SCAN+rVV10": 0.7, "optB88-vdW": 0.75, "RPBE": 0.69}}, "top_above_the_free_molecule_eV": {"covered": {"rev-vdW-DF2": 0.04, "r²SCAN+rVV10": -0.13, "optB88-vdW": 0.02, "RPBE": 1.34, "range": "1.47 eV, 384% of their mean size (0.17 eV without RPBE)", "signs": "differ"}, "clean": {"rev-vdW-DF2": -0.12, "r²SCAN+rVV10": -0.3, "optB88-vdW": -0.08, "RPBE": 0.72}}, "top_above_the_products_eV": {"covered": {"rev-vdW-DF2": 0.83, "r²SCAN+rVV10": 0.91, "optB88-vdW": 0.89, "RPBE": 0.69, "range": "0.22 eV, 27% of their mean size (0.08 eV without RPBE)"}, "clean": {"rev-vdW-DF2": 0.91, "r²SCAN+rVV10": 1.06, "optB88-vdW": 0.92, "RPBE": 0.69}}, "reaction_energy_eV": {"covered": {"rev-vdW-DF2": 0.0, "r²SCAN+rVV10": -0.16, "optB88-vdW": 0.07, "RPBE": 0.56, "range": "0.72 eV, 365% of their mean size (0.23 eV without RPBE)", "signs": "differ"}, "clean": {"rev-vdW-DF2": -0.24, "r²SCAN+rVV10": -0.35, "optB88-vdW": -0.18, "RPBE": 0.0}}, "rise_of_the_top_from_the_clean_face_eV": {"rev-vdW-DF2": 0.16, "r²SCAN+rVV10": 0.16, "optB88-vdW": 0.1, "RPBE": 0.62, "range": "0.52 eV, 200% of their mean size (0.06 eV without RPBE)", "signs": "agree"}, "rates": {"about": "By transition-state theory, at kT/h over the highest in free energy of the top and the two sides, with no tunnelling, diffusion or count of equivalent paths. Where two fragments meet, a constant is per site, and is to be multiplied by both coverages. The adsorbate's atoms vibrate harmonically on a rigid slab, with imaginary modes and those under 50 cm⁻¹ raised to that, which understates the entropy of what is loosely bound. They leave out the layer's own vibrations and the entropy of its arrangements.", "°C": [200, 300, 400], "forward": {"rev-vdW-DF2_zero_point_change_to_the_top_eV": -0.16, "rev-vdW-DF2_prefactor_over_the_top_at_300_°C_per_s": "1.9e+12", "log10_rate_constant_per_s": {"rev-vdW-DF2": [5.0, 6.3, 7.3], "r²SCAN+rVV10": [5.8, 7.0, 7.8], "optB88-vdW": [3.6, 5.2, 6.3], "RPBE": [0.6, 2.7, 4.2], "range": [5.2, 4.3, 3.6], "range_without_RPBE": [2.2, 1.8, 1.5]}}, "backward": {"rev-vdW-DF2_zero_point_change_to_the_top_eV": -0.04, "rev-vdW-DF2_prefactor_over_the_top_at_300_°C_per_s": "1.4e+13", "log10_rate_constant_per_s": {"rev-vdW-DF2": [4.6, 6.2, 7.2], "r²SCAN+rVV10": [3.8, 5.5, 6.7], "optB88-vdW": [4.0, 5.7, 6.8], "RPBE": [6.2, 7.4, 8.3], "range": [2.4, 1.9, 1.6], "range_without_RPBE": [0.8, 0.7, 0.5]}}, "from_the_gas": {"about": "Of an ideal gas that is trapped at every collision, and then either leaves or takes this step, on 15 sites a nm². It assumes a free way to where the path begins, which may be a ready hole in the layer, so the real chance may be orders of magnitude lower.", "collisions_per_site_and_s_at_10_Pa": [12000.0, 11000.0, 10000.0], "log10_chance_per_collision_if_the_way_in_is_free": {"rev-vdW-DF2": [-3.5, -3.5, -3.4], "r²SCAN+rVV10": [-1.7, -2.0, -2.2], "optB88-vdW": [-3.3, -3.3, -3.3], "RPBE": [-17.3, -14.9, -13.2], "range": [15.6, 12.9, 11.0], "range_without_RPBE": [1.8, 1.5, 1.2]}}}, "in_rev-vdW-DF2": {"apart": {"CH3CH2OH*": "no bond to the slab", "CH3CHOH*": "C to 1 Ir", "H*": "H to 1 Ir"}, "along_the_path": {"before": {"eV_against_the_top_on_the_structures_mesh": -0.74, "parting_C5–H7_Å": 1.11, "bonded": "no bond to the slab"}, "top": {"eV_against_the_top_on_the_structures_mesh": 0.0, "parting_C5–H7_Å": 1.53, "bonded": "C to 1 Ir; H to 1 Ir"}, "after": {"eV_against_the_top_on_the_structures_mesh": -0.59, "parting_C5–H7_Å": 2.49, "bonded": "C to 1 Ir; H to 3 Ir"}}, "at_the_top": {"bonds_to_the_slab_Å": {"C5–Ir(s)": [2.38], "H7–Ir(s)": [1.64]}, "own_bonds_Å": {"C1–H2": 1.1, "C1–H3": 1.1, "C1–H4": 1.1, "C1–C5": 1.51, "C5–H6": 1.1, "C5–O8": 1.4, "O8–H9": 0.99}, "bader_charge_e": -0.02, "bader_charges_e": {"C1": 0.03, "H2": 0.02, "H3": 0.0, "H4": -0.01, "C5": 0.43, "H6": 0.05, "H7": 0.02, "O8": -1.09, "H9": 0.53}, "work_function_eV": {"the_layer_alone": 3.1, "with_it": 3.15}, "wavenumbers_cm-1": "778i 72 89 95 191 236 255 395 443 467 530 857 933 1004 1070 1143 1246 1327 1352 1418 1430 2006 2915 2916 2982 3016 3251", "to_the_nearest_spectators_Å": ["H9–H(l) 2.23", "H2–H(l) 2.25", "O8–H(l) 2.53"], "structure_Å": "C1 0.00 0.00 3.34; H2 -1.01 0.08 2.91; H3 0.41 1.01 3.49; H4 -0.06 -0.51 4.32; C5 0.88 -0.81 2.41; H6 0.46 -1.82 2.25; H7 1.00 0.36 1.42; O8 2.19 -0.85 2.89; H9 2.74 -1.25 2.17; Ir(s) 0.79 -0.52 0.05; H(l) 2.87 -3.47 2.21; H(l) -3.22 0.09 3.31; H(l) 4.57 0.02 3.01"}}, "notes": ["CH3CH2OH* is bound differently on the clean face (O to 1 Ir), so the two faces' values are of unlike states.", "Some of the clean face's values are from a cell of another width."], "doubts": ["The barrier to getting through the layer from the gas has no estimate here, and may be what limits this step."], "run_times": ["a search for a fragment's layers with the learned potential PET-MAD (270 atoms): 10,262 s on 16 vCPUs (AMD EPYC).", "anneals by molecular dynamics, and relaxations with a learned potential, and not DFT (210 atoms): 48 s on one shared H100.", "relaxations with a learned potential, and not DFT (210 atoms): 1 s on one shared H100.", "rev-vdW-DF2 relaxation of a slab in our DFT code, 4 runs (210 atoms): 426 to 557 s each on 16 vCPUs (AMD EPYC).", "rev-vdW-DF2 single point on a slab in our DFT code, with a search for lower electronic states, 2 runs (210 to 219 atoms): 843 to 1,086 s each on 32 vCPUs (AMD EPYC, Intel Xeon).", "a search for a fragment's poses with the learned potential PET-MAD (159 atoms): 1,469 s on 16 vCPUs (Intel Xeon).", "a search for a step's saddles with the learned potential PET-MAD, 2 runs (159 to 219 atoms): 2,035 to 5,111 s each on 16 vCPUs (AMD EPYC).", "a search for a fragment's poses among spectators with the learned potential PET-MAD (219 atoms): 1,528 s on 16 vCPUs (AMD EPYC).", "rev-vdW-DF2 search for a saddle and its ends in our DFT code, with the learned potential PET-MAD choosing the steps (219 atoms): 2,965 s on 16 vCPUs (AMD EPYC).", "r²SCAN+rVV10 single point on a slab in our DFT code, with a search for lower electronic states, 2 runs (210 to 219 atoms): 393 to 612 s each on 32 vCPUs (AMD EPYC, Intel Xeon).", "optB88-vdW single point on a slab in our DFT code, with a search for lower electronic states, 2 runs (210 to 219 atoms): 138 to 194 s each on 32 vCPUs (AMD EPYC, Intel Xeon).", "RPBE single point on a slab in our DFT code, with a search for lower electronic states, 2 runs (210 to 219 atoms): 101 to 217 s each on 32 vCPUs (AMD EPYC, Intel Xeon).", "rev-vdW-DF2 single point on a slab in our DFT code, with a search for lower electronic states (210 atoms): 254 s on 16 vCPUs (Intel Xeon).", "rev-vdW-DF2 force constants of an adsorbate by finite differences in our DFT code, 2 runs (219 atoms): 1,450 to 1,602 s each on 16 vCPUs (AMD EPYC)."]}